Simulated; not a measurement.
{"material": "amorphous Ge₇Te₆₅Se₂₈", "family": "selector and phase-change alloys", "design": {"base": "Te", "second": "Se", "second_percent": 28, "third": "Ge", "third_percent": 7, "fourth": null, "fourth_percent": 0}, "nominal_atomic_percent": {"Ge": 7.0, "Se": 28.0, "Te": 65.0}, "method": "One cell of this glass, which learned potentials quenched from the melt and DFT then relaxed. One cell's values scatter about the glass's. The melts were cooled under a load, which was chosen to bring six trial glasses near their measured densities. So fast a quench leaves more disorder than a real glass has, and the composition may really crystallise or unmix. VASP then calculated the cells in r²SCAN+rVV10 at one k-point, without spin. A cell counts as relaxed if no force is over 0.15 eV/Å. A learned potential proposes how the ions follow a strain or a field, and directions in which it slides are pinned. That can leave one cell's modulus a fifth too high. The moduli are Voigt's averages, an upper bound. Neighbours are counted within 0.4 Å of the sum of their covalent radii but not across four-membered rings, and their means are over the atoms. The mean bond length averages each kind of bond's median. The formation energy is from the elements' crystals and molecules, whose runs had their own cutoff and k-meshes, with no correction. The electrons' responses are plain r²SCAN's. The spectrum is of independent electrons on a finer mesh, with the empty bands raised by HSE06's shift. Tauc's line is fitted where α is 100,000 to 400,000 per cm. The index is at 1550 nm, from that spectrum alone. The index leaves out the defects' absorption, below the Tauc gap or under 0.25 eV in r²SCAN. A nearly gapless cell's index can be a fifth from the others'.", "check_against_measurements": {"summary": "Against measurements on chalcogenide films and glasses, this method's mean error, and its root-mean-square error in a change, were: density 3% low and 4% (32 cases, and 1 with no value); Young's modulus 14% low and 20% (32 cases); index 7% high and 11% (18 cases); dielectric constant κ 4% high and 24% (8 cases, and 2 with no value); Tauc gap 22% low and 29% (27 cases). Over amorphous materials of all sorts, they were 1% high and 2% for 50 bond lengths, and 1% high and 13% for 53 coordination numbers. Between like materials the Tauc gap did no better than predicting no change. There were too few cases to judge dielectric constant κ. No formation energy or thermal conductivity was compared.", "properties": {"density": {"bar": "met", "least_change_taken_as_resolved": "10%"}, "Young's modulus": {"bar": "missed, with an error in a change of 20%, against a bar of 13% and 44% for predicting no change", "least_change_taken_as_resolved": "22%"}, "refractive index": {"bar": "missed, with an error in a change of 11%, against a bar of 3.5% and 22% for predicting no change", "least_change_taken_as_resolved": "13%"}, "mean bond length": {"bar": "missed, with an error in a change of 2.7% among films, against a bar of 2% and 22% for predicting no change", "least_change_taken_as_resolved": "4%"}, "mean coordination number": {"bar": "missed, with an error in a change of 13% (15% among films), against a bar of 10% and 69% for predicting no change", "least_change_taken_as_resolved": "17%"}}, "failed": {"Tauc gap, between like materials": "an error in a change of 29%, against a bar of 9% and 24% for predicting no change"}}, "atoms_in_the_cell": {"Ge": 7, "Se": 28, "Te": 65}, "density_g_per_cm3": 5.353, "youngs_modulus_gpa": 19.357, "mean_coordination": 2.36, "mean_bond_length_angstrom": 2.687, "formation_energy_ev_per_atom": 0.051, "bulk_modulus_gpa": 16.82, "shear_modulus_gpa": 7.398, "failures": [], "structure_from_the_learned_potential": {"cubic_cell_side_angstrom": 14.99, "positions_angstrom": {"Ge": [[0.49, 6.688, 6.941], [12.322, 12.878, 14.602], [8.991, 10.566, 4.629], [6.962, 12.87, 2.367], [11.406, 1.437, 0.675], [9.721, 6.18, 8.689], [1.67, 14.557, 5.237]], "Se": [[6.421, 10.565, 11.039], [6.326, 12.991, 0.064], [3.379, 1.154, 5.851], [14.214, 13.026, 0.962], [5.962, 4.31, 12.228], [12.86, 4.007, 11.958], [1.588, 13.462, 11.407], [2.487, 4.811, 1.253], [9.793, 6.651, 6.344], [14.073, 8.862, 9.044], [8.516, 11.058, 2.341], [8.12, 14.847, 2.97], [9.273, 12.385, 6.173], [10.662, 14.175, 0.742], [14.9, 10.586, 10.403], [1.41, 5.401, 5.223], [13.512, 5.792, 7.91], [9.195, 13.762, 12.743], [10.892, 2.578, 2.684], [10.74, 4.01, 8.84], [7.181, 9.437, 5.621], [7.423, 6.472, 9.274], [13.052, 13.299, 12.34], [5.245, 12.762, 3.969], [14.778, 0.427, 6.418], [1.419, 14.611, 2.916], [13.634, 1.649, 0.061], [9.758, 2.602, 14.312]], "Te": [[5.788, 2.803, 0.542], [3.887, 14.899, 8.223], [11.327, 7.195, 2.151], [11.363, 14.618, 5.038], [5.18, 3.988, 6.073], [12.537, 12.518, 8.572], [13.06, 10.243, 12.379], [0.125, 9.206, 6.496], [6.978, 10.213, 8.357], [11.029, 4.524, 5.58], [0.881, 10.836, 0.2], [2.272, 6.297, 8.978], [5.979, 4.382, 9.624], [6.069, 6.587, 5.817], [3.992, 5.733, 12.948], [5.965, 0.351, 4.349], [3.117, 2.456, 10.196], [4.489, 9.014, 7.776], [7.964, 0.796, 13.804], [11.327, 14.854, 7.977], [13.548, 7.549, 12.9], [10.409, 3.611, 11.329], [2.381, 3.776, 7.694], [2.529, 9.353, 11.486], [10.849, 5.417, 14.952], [3.89, 12.041, 14.946], [1.881, 3.948, 12.256], [8.846, 10.468, 12.817], [11.313, 9.296, 4.592], [2.129, 12.118, 5.971], [2.949, 10.841, 9.132], [8.56, 7.138, 2.772], [3.743, 7.452, 4.156], [7.275, 1.297, 10.379], [11.004, 7.964, 10.152], [12.575, 11.204, 2.937], [1.698, 11.285, 3.087], [6.672, 0.366, 7.778], [5.199, 8.354, 11.596], [8.055, 13.597, 10.423], [3.98, 0.955, 1.688], [12.88, 1.952, 4.215], [9.248, 7.828, 12.349], [9.061, 2.696, 6.251], [5.006, 9.227, 0.187], [14.242, 7.482, 0.552], [2.342, 8.26, 0.089], [5.414, 9.373, 3.019], [0.477, 14.492, 9.046], [11.826, 0.407, 11.455], [14.411, 4.612, 3.061], [4.857, 5.07, 2.022], [1.647, 2.687, 2.547], [4.097, 13.378, 10.983], [8.036, 5.975, 0.359], [13.542, 12.904, 4.903], [0.968, 8.675, 3.652], [13.816, 4.319, 0.29], [10.191, 10.848, 8.036], [11.122, 10.514, 14.713], [2.564, 14.826, 14.37], [14.136, 1.769, 10.587], [4.626, 0.657, 12.682], [7.255, 3.183, 4.223], [14.846, 5.266, 10.192]]}}, "structure_relaxed_by_dft": {"cubic_cell_side_angstrom": 15.061, "positions_angstrom": {"Ge": [[0.395, 6.731, 7.016], [12.645, 12.62, 14.762], [8.819, 10.835, 4.848], [7.103, 13.157, 2.432], [11.806, 1.301, 0.693], [9.468, 6.061, 8.649], [1.797, 14.755, 5.253]], "Se": [[6.303, 10.868, 11.043], [6.491, 12.98, 0.112], [3.524, 1.233, 5.88], [14.708, 12.164, 0.87], [5.87, 4.699, 12.309], [12.786, 3.928, 11.942], [1.573, 13.688, 11.52], [2.8, 4.725, 1.117], [9.665, 6.365, 6.283], [13.856, 9.011, 8.971], [8.719, 11.408, 2.532], [8.242, 0.116, 2.91], [9.022, 12.594, 6.484], [11.329, 14.072, 1.073], [14.766, 10.534, 10.474], [1.438, 5.523, 5.315], [13.457, 5.805, 7.876], [9.383, 13.593, 12.675], [11.174, 2.485, 2.641], [10.204, 3.812, 8.918], [6.73, 9.872, 5.431], [7.17, 6.654, 9.054], [13.327, 13.2, 12.516], [5.512, 13.074, 4.157], [14.942, 0.44, 6.405], [1.493, 14.728, 2.942], [14.005, 1.746, 0.021], [10.117, 2.282, 14.32]], "Te": [[5.854, 2.366, 0.3], [3.784, 0.08, 8.443], [11.394, 6.894, 2.544], [11.549, 14.603, 4.989], [5.24, 4.147, 6.142], [12.475, 12.353, 8.469], [12.707, 10.004, 12.496], [0.171, 9.29, 6.699], [6.675, 10.556, 8.104], [11.173, 4.371, 5.605], [1.115, 11.054, 14.003], [2.113, 6.26, 9.081], [5.717, 4.56, 9.75], [5.901, 6.846, 6.141], [3.793, 6.041, 13.03], [6.112, 0.632, 4.406], [3.07, 2.615, 10.306], [4.261, 9.177, 7.935], [8.358, 0.418, 14.06], [11.594, 14.818, 7.91], [13.106, 7.348, 13.219], [10.324, 3.432, 11.423], [2.355, 3.801, 7.736], [2.178, 9.439, 11.338], [10.777, 5.376, 0.316], [4.084, 11.986, 14.854], [1.756, 4.2, 12.349], [8.554, 10.49, 12.549], [11.013, 9.336, 5.023], [2.398, 12.329, 6.066], [2.838, 11.158, 9.256], [8.712, 7.776, 2.632], [4.225, 7.204, 3.78], [7.222, 1.376, 10.869], [10.829, 7.794, 10.096], [12.557, 10.848, 3.259], [2.467, 11.295, 3.443], [6.618, 0.649, 8.18], [5.09, 8.692, 11.681], [8.198, 13.906, 10.275], [4.003, 0.736, 1.867], [13.133, 1.88, 4.235], [9.028, 7.82, 12.222], [9.236, 2.412, 5.878], [5.091, 8.984, 14.738], [14.194, 7.787, 0.632], [1.844, 8.495, 14.969], [5.734, 9.153, 2.532], [0.555, 14.587, 9.08], [12.033, 0.181, 11.559], [14.652, 4.618, 3.114], [5.273, 4.753, 1.685], [1.831, 2.828, 2.597], [4.096, 13.65, 11.125], [8.103, 6.325, 0.358], [13.683, 12.826, 4.822], [1.646, 8.781, 3.949], [13.953, 4.325, 0.344], [9.9, 11.069, 8.342], [10.99, 10.547, 14.75], [2.659, 14.719, 14.611], [14.174, 1.697, 10.652], [4.606, 0.808, 12.888], [7.312, 3.524, 4.213], [14.741, 5.327, 10.266]]}}, "run_times": ["melt and quench on a learned NEP in LAMMPS, and an anneal on PET-MAD-S 1.6, 6 runs (100 atoms): 685 to 1,285 s each on 4 vCPUs (AMD EPYC, Intel Xeon).", "r²SCAN+rVV10 relaxation in VASP, 6 runs (100 atoms): 1,754 to 4,415 s each on 16 vCPUs (AMD EPYC, Intel Xeon).", "r²SCAN response to a field in VASP, with no result, 2 runs: 131 to 198 s each on 16 vCPUs (AMD EPYC).", "r²SCAN+rVV10 elastic constants in VASP, 5 runs (100 atoms): 1,241 to 1,886 s each on 16 vCPUs (Intel Xeon).", "HSE06 levels in VASP, 3 runs (100 atoms): 272 to 312 s each on 16 vCPUs (AMD EPYC, Intel Xeon).", "r²SCAN optical spectrum in VASP, 3 runs (100 atoms): 820 to 1,217 s each on 16 vCPUs (AMD EPYC).", "r²SCAN response to a field in VASP (100 atoms): 4,558 s on 16 vCPUs (AMD EPYC).", "r²SCAN+rVV10 force constants in VASP (100 atoms): 861 s on 16 vCPUs (AMD EPYC)."]}